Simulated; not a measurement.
{"formula": "Lu2Ti2O7", "space_group": "P2_1", "property": "spin–orbit splittings at the band edges", "method": {"name": "r²SCAN with spin–orbit coupling", "program": "dft", "known_error": "In our tests on 11 semiconductors with no atom heavier than tellurium, r²SCAN's split-off energies were typically 5% under the measured ones (in Carrier and Wei, arXiv:cond-mat/0403409), while its gaps are usually too narrow, and its spin splittings have had only one test against measurement (Sakano et al., arXiv:1205.3005)."}, "notes": ["The bands, and so the gap, were made self-consistent with spin–orbit coupling, with no atom moved.", "r²SCAN puts lutetium's filled 4f level too high, so it may form the valence top here or mix into it, where a real crystal's doesn't.", "Coordinates of k are in the reciprocal axes of the conventional cell.", "The remaining notes are on the crystal's structure and ground state.", "In a wide-gap oxide of Ti, V, Nb, Ta, Mo or W, the gap in r²SCAN is typically 0 to 15% below the measured edge of absorption, by our tests."], "structure": {"cell": {"a": 7.392, "b": 5.227, "c": 13.035, "beta": 98.32}, "sites": [["Lu", "2a", 0.14, 0, 0.0604], ["Lu", "2a", 0.2359, 0.582, 0.4285], ["Lu", "2a", 0.2862, 0.1123, 0.636], ["Lu", "2a", 0.3568, 0.5786, 0.8876], ["Ti", "2a", 0.0293, 0.5888, 0.6227], ["Ti", "2a", 0.0708, 0.0749, 0.821], ["Ti", "2a", 0.4087, 0.5637, 0.1715], ["Ti", "2a", 0.4681, 0.0887, 0.3721], ["O", "2a", 0.0032, 0.9277, 0.6781], ["O", "2a", 0.0645, 0.3115, 0.5257], ["O", "2a", 0.0718, 0.7919, 0.9088], ["O", "2a", 0.1311, 0.4041, 0.7338], ["O", "2a", 0.1455, 0.2918, 0.932], ["O", "2a", 0.171, 0.6936, 0.1805], ["O", "2a", 0.221, 0.9949, 0.3815], ["O", "2a", 0.2725, 0.7125, 0.5907], ["O", "2a", 0.3263, 0.9697, 0.8038], ["O", "2a", 0.3618, 0.2553, 0.1189], ["O", "2a", 0.4153, 0.7675, 0.0505], ["O", "2a", 0.4177, 0.4299, 0.3234], ["O", "2a", 0.4501, 0.3154, 0.5282], ["O", "2a", 0.4834, 0.4018, 0.7377]], "relaxed_in": "r²SCAN", "starting_structure": "a guess, made by putting other elements into another crystal's structure, and relaxing or resizing it with learned potentials"}, "values": {"r²SCAN_gap_without_the_coupling_eV": 3.45, "r²SCAN_gap_with_the_coupling_eV": 3.38, "valence_top_at": "near k = (0.04, 0, −0.04)", "conduction_bottom_at": "near k = (0, 0, 0.17)", "valence_spin_splitting_meV": 3, "valence_spin_splitting_coefficient_α_eV_Å": 0.05, "conduction_spin_splitting_meV": 1, "conduction_spin_splitting_coefficient_α_eV_Å": "under 0.05"}, "ground_state": {"method": "r²SCAN", "program": "dft", "energy_above_hull_meV_per_atom": 0, "magnetic_order": "none"}, "notes_on_the_results": {"notes": ["Without the coupling, neither edge is a threefold level that lies clear of the other bands, so no split-off energy is given.", "Spins at the valence edge: the band's two branches lie 2.9 meV apart. The edge lies 0.039 Å⁻¹ from Γ, where time reversal makes them meet, and under 1 meV higher than the band there. Near Γ they part by 2αk, with a linear coefficient α of 0.05 eV Å along [1 0 −2], under 0.05 along [0 1 0], and next to nothing at right angles to both. The spins mix Rashba's pattern with a radial one. Their component along any one axis makes up at most 66% of their squared length, with each direction of k weighted by its splitting squared. Rashba's pattern makes up 29% of the spins' squared length, with the same weights.", "Spins at the conduction edge: the band's two branches lie 1.2 meV apart. The edge lies 0.081 Å⁻¹ from Γ, where time reversal makes them meet, and under 1 meV lower than the band there. Near Γ they have no splitting that is linear in k, or one with a coefficient under 0.05 eV Å. The fit gives about 0.009, which is too small to be resolved here."]}, "run_times": {"this_property": ["r²SCAN+SOC single point with band energies (44 atoms, 18 k-points, with a search for the band edges over many further k-points): 5.5 min on 16 vCPUs (AMD EPYC)."]}}